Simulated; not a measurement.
{"fragment": "CH3O", "formula": "CH3O", "covered_by": "CH2CHCH2*, 3 in the cell, or 2.9 a nm²", "face": "Ru(0001)", "about": "Part of a network of reactions for the thermal atomic layer deposition of Ru on itself. The slab was cut from the crystal at rev-vdW-DF2's lattice (a = 2.711, c = 4.276 Å), and is 6.4 Å thick, with its lowest 50% of atoms held. In rev-vdW-DF2's tests of this slab with Cl, CO and an adatom, a finer k-mesh than the energies' moved an energy of adsorption by up to 0.01 eV (0.5%), a wider cell (where the site was the same) by 0.01 eV (0.6%), and more held layers by 0.07 eV (3.3%), where the percentages are of those energies' mean size.", "method": "Plane-wave PAW DFT in our DFT code. rev-vdW-DF2 made the structures and vibrations, from starts that learned potentials proposed, and r²SCAN+rVV10, optB88-vdW and RPBE are single points on those structures. optB88-vdW is close kin to rev-vdW-DF2, so their agreement shows little. RPBE has no dispersion, so it binds large fragments too weakly, to the slab and to each other. A star marks what is adsorbed. Energies are electronic, with no zero-point energy unless they say so. PET-MAD ran with D3 dispersion. The slab is Ru64, with its lowest 32 atoms held, in a cell of 1.02 nm² by 22.5 Å, with a dipole correction. Its k-mesh is 2×2 shifted for structures and 3×3 shifted for energies, which are extrapolated from a Gaussian smearing of 0.2 eV. Each energy had a search for lower electronic states. rev-vdW-DF2's also tested for a magnet, and the other methods have spin only where it found one. In a bond or a structure the slab's atoms are marked (s) and the layer's (l), and z is from the slab's highest atom under the layer alone. Atoms count as bonded within 1.22 times the sum of their covalent radii plus 0.1 Å, and hollows of different stacking aren't told apart. Wavenumbers are with the slab held still, so by the reduced mass the stretch of a bond to one of its atoms is too low, by up to about half where that atom is much the lighter. The layer is held still too, so the stretch of a heavy atom's bond to one of its light atoms can be several times too low. The layer's copies are spectators, and whatever the equation names is added to them. Every structure has that same count, which stay whole on the slab but are arranged anew, and its energy is taken against the layer alone, as its own search arranged it, which needn't be the lowest way. What is added can squeeze the spectators into the rest of a small cell, which can cost more than on a wide face at this coverage. Only a metal atom that is added, bare or in a complex, may bond to spectators, and not if one of its ligands is their like. Any other bond to one counts as another species, and so as another step. Whether such a layer would form, or last at a process's temperature, isn't tested here.", "the_layer_alone_in_rev-vdW-DF2": {"copies_by_their_bonds": {"C to 1 Ru (×3)": 2, "C to 1 Ru; C to 2 Ru (×2)": 1}}, "known_errors": ["Against 9 binding energies of H, O and small molecules on Ru, Rh and Ir, derived from measurements, the mean absolute error was 0.33 eV (29% of the mean size) in rev-vdW-DF2, 0.49 (43%) in r²SCAN+rVV10, 0.33 (29%) in optB88-vdW and 0.29 (25%) in RPBE. In rev-vdW-DF2, all of them were too strong. RPBE's error is mostly that of NH₃ and two alkanes, which it binds too weakly or not at all. In rev-vdW-DF2, 7 differences between them of over 0.2 eV (0.61 on average) were 25% off, and 100% had the right sign. So rev-vdW-DF2 missed our pass mark (0.2 eV and 25%, with differences under 50% off and 85% right in sign). Trends between faces are barely tested. No measured case had a halogen, a precursor or a large ligand, or was on Mo or a compound.", "That check is of clean faces. Among spectators only two values were checked, water's binding among O on Ru and CO's barrier to burning among O on Rh (with 0.44 of a layer, against the measured 0.5), and the mean absolute error was 0.18 eV (20% of the mean size) in rev-vdW-DF2, 0.33 (37%) in r²SCAN+rVV10, 0.18 (21%) in optB88-vdW and 0.27 (30%) in RPBE. These are too few for a pass.", "A lower arrangement may exist. A fragment that is no step's reactant has seldom had such a start.", "Of 161 random states and tops on covered faces, a search twice as long from another seed found one lower by over 0.1 eV for 29 (18%), by 1.12 eV at most, and only a higher one for 25. It found one for 1 of the 2 that had none.", "In 14 random cases with no spin in the narrower cells, VASP's r²SCAN+rVV10 gave the saddles' heights over their two ends within 0.008 eV of this program's on average (1.0% of their mean size), and 0.04 eV at worst."], "search": "The learned potential PET-MAD relaxed 72 starts, and then 32 changes to the lowest. Some were set aside, as a spectator broke up (6 starts); it bonded to a spectator (1 start). Another learned potential relaxed the lowest again. DFT relaxed 5 of the proposed structures.", "reaction": "CH4(g) + H2O(g) → CH3O* + 1.5 H2(g)", "its_energy_eV": {"covered": {"rev-vdW-DF2": 0.46, "r²SCAN+rVV10": 0.41, "optB88-vdW": 0.4, "RPBE": 1.52, "range": "1.12 eV, 161% of their mean size (0.06 eV without RPBE)", "signs": "agree"}, "clean": {"rev-vdW-DF2": 0.34, "r²SCAN+rVV10": 0.32, "optB88-vdW": 0.28, "RPBE": 1.18}}, "rise_from_the_clean_face_eV": {"rev-vdW-DF2": 0.12, "r²SCAN+rVV10": 0.09, "optB88-vdW": 0.13, "RPBE": 0.34, "range": "0.25 eV, 147% of their mean size (0.04 eV without RPBE)", "signs": "agree"}, "in_rev-vdW-DF2": {"bonded": "O to 3 Ru", "bonded_on_the_clean_face": "O to 3 Ru", "bonds_to_the_slab_Å": {"O5–Ru(s)": [2.14, 2.22, 2.26]}, "own_bonds_Å": {"C1–H2": 1.1, "C1–H3": 1.1, "C1–H4": 1.1, "C1–O5": 1.43}, "bader_charge_e": -0.52, "bader_charges_e": {"C1": 0.49, "H2": 0.01, "H3": 0.01, "H4": 0.01, "O5": -1.04}, "work_function_eV": {"the_layer_alone": 3.92, "with_it": 3.67}, "wavenumbers_cm-1": "89 123 152 250 282 324 981 1115 1117 1398 1424 1428 2894 2963 2966", "to_the_nearest_spectators_Å": ["H2–H(l) 2.01", "H4–H(l) 2.43", "H3–H(l) 2.62"], "structure_Å": "C1 0.00 0.00 2.91; H2 -0.90 0.28 3.48; H3 0.85 0.63 3.25; H4 0.23 -1.06 3.11; O5 -0.22 0.19 1.52; Ru(s) -1.60 -0.49 -0.07; Ru(s) 1.05 -0.51 -0.06; Ru(s) -0.24 1.81 -0.06; H(l) -2.10 1.60 2.55; H(l) -0.69 -3.02 2.01; H(l) 3.02 1.75 2.31"}, "run_times": ["a search for a fragment's layers with the learned potential PET-MAD (136 atoms): 3,846 s on 16 vCPUs (AMD EPYC).", "anneals by molecular dynamics, and relaxations with a learned potential, and not DFT (88 atoms): 125 s on one shared H100.", "relaxations with a learned potential, and not DFT, 2 runs (88 to 93 atoms): 1 to 2 s each on one shared H100.", "rev-vdW-DF2 relaxation of a slab in our DFT code, 9 runs (88 to 93 atoms): 64 to 194 s each on 16 vCPUs (AMD EPYC).", "rev-vdW-DF2 single point on a slab in our DFT code, with a search for lower electronic states, 5 runs (88 to 93 atoms): 33 to 548 s each on 16 vCPUs (AMD EPYC, Intel Xeon).", "a search for a fragment's poses with the learned potential PET-MAD (69 atoms): 95 s on 16 vCPUs (AMD EPYC).", "a search for a fragment's poses among spectators with the learned potential PET-MAD (93 atoms): 319 s on 16 vCPUs (AMD EPYC).", "r²SCAN+rVV10 single point on a slab in our DFT code, with a search for lower electronic states, 2 runs (88 to 93 atoms): 153 to 179 s each on 16 vCPUs (AMD EPYC, Intel Xeon).", "optB88-vdW single point on a slab in our DFT code, with a search for lower electronic states, 2 runs (88 to 93 atoms): 106 to 216 s each on 16 vCPUs (Intel Xeon).", "RPBE single point on a slab in our DFT code, with a search for lower electronic states, 2 runs (88 to 93 atoms): 78 to 90 s each on 16 vCPUs (Intel Xeon).", "rev-vdW-DF2 force constants of an adsorbate by finite differences in our DFT code (93 atoms): 1,184 s on 16 vCPUs (Intel Xeon)."]}